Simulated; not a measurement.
{"formula": "ZnCr2O4", "space_group": "P1", "property": "orbital make-up of the electronic states", "method": {"name": "r²SCAN+U (U = 1 eV on Cr), with Löwdin's projections of the states", "program": "our DFT code", "known_error": "In our tests on eleven compounds of Cr to Ni, VASP's U, which acts on other orbitals than our DFT code's, gave the d states 1 to 9 points more of the valence edge, in one made the lowest empty state another band's, and moved the d states' centre up by up to 0.4 eV and the anion's p down by up to 0.6 in the five where those were compared, while another choice of orbitals often changes a share by 10 to 60% of itself."}, "notes": ["Our DFT code projects the states on free atoms' orbitals, made orthogonal by Löwdin's method, and our own script averages over energy, so counts and shares are approximate.", "A shell's centre is the mean energy of the middle 80% of its filled states, over all its element's atoms, and its marks are the means around their 10% and 90% points. Its count includes its share of the bonds, so a formally empty shell has one too.", "What a shell has below the lowest energy that is counted, as in the 2s bands of N, O and F, is left out, so its count can be short.", "In our tests against measurement (in arXiv:1505.05245 and arXiv:2007.11150), r²SCAN put the d states of Zn and Cd 1.6 to 3.2 eV too high.", "Energies are from the valence-band top, and states are counted down to −12 eV, or −17 for Zn 3d. A shell may have gaps between its marks, so its centre is a mean and needn't be a level. Weight in a distant band can pull a mark far out, and the centre too.", "The U lowers the filled states of the shell that it acts on and raises the empty ones, so these figures depend on its size.", "The shares of the highest filled and the lowest empty state are means over any states that are degenerate with them. Those within 0.3 eV can differ, since a flatter band nearby can outweigh that state.", "The rest of the states lies in shells that aren't named, such as most elements' outer s, or in no orbital, as between the atoms. Most metals' empty p shells aren't projected on, so their neighbours' counts and shares take in part of that weight.", "The remaining notes are on the crystal's structure and ground state.", "In our tests on oxides, the gap in r²SCAN with a U missed measured ones by 0.5 eV on average, and was about as often too wide as too narrow.", "r²SCAN+U can choose the wrong magnetic order, or give one to a crystal that really has none.", "With a U, an order of the d orbitals can distort a crystal far more than it really does."], "caution": "The crystal's structure or ground state is in some doubt; see the notes after the results.", "structure": {"cell": {"a": 5.883, "b": 5.886, "c": 14.503, "alpha": 89.4, "beta": 89.95, "gamma": 60.03}, "sites": [["Zn", "1a", 0, 0, 0], ["Zn", "1a", 0.0011, 0.9944, 0.6224], ["Zn", "1a", 0.3285, 0.3417, 0.2892], ["Zn", "1a", 0.3313, 0.3401, 0.0437], ["Zn", "1a", 0.6699, 0.6568, 0.7051], ["Zn", "1a", 0.9966, 0.0049, 0.3736], ["Cr", "1a", 0.1731, 0.153, 0.8291], ["Cr", "1a", 0.1742, 0.6515, 0.83], ["Cr", "1a", 0.3234, 0.8476, 0.1663], ["Cr", "1a", 0.3336, 0.3261, 0.6631], ["Cr", "1a", 0.4993, 0.4986, 0.4972], ["Cr", "1a", 0.5004, 0.9997, 0.4977], ["Cr", "1a", 0.6605, 0.6734, 0.3319], ["Cr", "1a", 0.6672, 0.1554, 0.8298], ["Cr", "1a", 0.6742, 0.6509, 0.9564], ["Cr", "1a", 0.8283, 0.845, 0.1662], ["Cr", "1a", 0.8294, 0.3442, 0.1659], ["Cr", "1a", 0.9982, 0.5008, 0.4982], ["O", "1a", 0.0028, 0.9881, 0.7588], ["O", "1a", 0.0341, 0.4742, 0.7512], ["O", "1a", 0.1459, 0.1684, 0.0885], ["O", "1a", 0.1516, 0.6966, 0.0907], ["O", "1a", 0.1809, 0.1778, 0.5769], ["O", "1a", 0.1829, 0.633, 0.5778], ["O", "1a", 0.3291, 0.8239, 0.9072], ["O", "1a", 0.3302, 0.3348, 0.426], ["O", "1a", 0.3364, 0.3204, 0.9032], ["O", "1a", 0.3594, 0.8215, 0.4197], ["O", "1a", 0.4883, 0.4732, 0.7501], ["O", "1a", 0.4891, 0.0195, 0.7501], ["O", "1a", 0.5098, 0.5252, 0.2451], ["O", "1a", 0.5103, 0.9791, 0.246], ["O", "1a", 0.6372, 0.1792, 0.5776], ["O", "1a", 0.6558, 0.6867, 0.0909], ["O", "1a", 0.6652, 0.6644, 0.5701], ["O", "1a", 0.688, 0.1673, 0.0895], ["O", "1a", 0.8166, 0.3662, 0.4188], ["O", "1a", 0.8172, 0.8203, 0.4189], ["O", "1a", 0.843, 0.3105, 0.9024], ["O", "1a", 0.8462, 0.8263, 0.9075], ["O", "1a", 0.963, 0.5261, 0.2464], ["O", "1a", 0.9931, 0.0114, 0.2384]], "relaxed_in": "r²SCAN+U (U = 1 eV on Cr)", "starting_structure": "a calculated one from the Materials Project"}, "values": {"filled_shells": {"Zn 3d": {"electrons_per_atom": 9.9, "centre_eV": -5.33, "lower_mark_eV": -6.4, "upper_mark_eV": -3.1}, "Cr 3d": {"electrons_per_atom": 4.1, "centre_eV": -2.53, "lower_mark_eV": -5.9, "upper_mark_eV": -0.5}, "O 2p": {"electrons_per_atom": 5.1, "centre_eV": -4.05, "lower_mark_eV": -6.4, "upper_mark_eV": -1.6}}, "shares_within_0.3_eV_of_the_valence_band_top_percent": {"Cr 3d": 56, "O 2p": 37, "Zn 3d": 2, "the rest": 5}, "shares_within_0.3_eV_of_the_conduction_band_bottom_percent": {"Cr 3d": 73, "O 2p": 19, "the rest": 8}, "shares_of_the_highest_filled_state_percent": {"Cr 3d": 57, "O 2p": 37, "Zn 3d": 1, "the rest": 5}, "shares_of_the_lowest_empty_state_percent": {"Cr 3d": 75, "O 2p": 17, "the rest": 8}}, "ground_state": {"method": "r²SCAN+U", "program": "our DFT code", "energy_above_hull_meV_per_atom": 54, "magnetic_order": "antiferromagnetic", "kind_of_order_is_decided_in_this_method": false}, "notes_on_the_results": {"notes": ["The remaining notes are on the crystal's structure and ground state.", "The crystal's structure is within 0.1 Å of space group Cm.", "The crystal's relaxation began in space group P3m1 with 42 atoms in the primitive cell, and didn't keep that symmetry.", "The crystal lies 54 meV per atom above another structure of this formula, a measured one (COD 9003703) in space group Fd-3m.", "The magnetic order is undecided, since the states that were compared may fill their orbitals differently.", "The electrons with a U may settle in several states, and this is the lowest that a search found in this cell."]}, "run_times": {"this_property": ["Our DFT code, r²SCAN+U single point with density of states (84 atoms, 45 k-points, 240-point k-mesh for the density of states, spin-polarised): 2.3 h on 16 vCPUs (Intel Xeon)."]}}